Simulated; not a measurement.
{"material": "amorphous SiO₂/largely crystalline HfO₂ with an oxide layer of Pm, at 10.9×10¹⁴ cations/cm²", "family": "thinner and thicker dipole layers between amorphous silica and largely crystalline hafnia", "design": {"dopant": "Pm", "codopant": null, "share": 50, "cations": 12}, "added_cations_1e14_per_cm2": {"Pm": 10.88}, "method": "Learned potentials made this structure. NEP89 quenched the two films, and PET-MAD relaxed them, and then, with every mass set to 25 u, melted the middle of the stack at 5000 K, held it at 3200 K for 4.5 ps, cooled it to 1400 K in 9 ps and then to 100 K, and relaxed it. r²SCAN in our DFT code at 500 eV (PAW, Γ point, dipole correction) then relaxed it for up to 12 steps, towards 0.12 eV/Å. Atoms tagged 0 stayed where the potentials put them, and those tagged 2 moved as one body. The undoped stacks' and crystalline oxides' values were calculated beforehand in our DFT code, with the same PAW files. A threshold shift is the vacuum step of a blank, which is the same stack with a layer of HfO₂, less this stack's. The learned potential is poor for open 4f shells, so it melted La in place of Pm, and only the DFT relaxation tells the two apart. There Pm is trivalent, with its 4f electrons held in the core, so their levels are left out of the gap. The blank's layer has as many cations as this one. What HSE06 adds to the blank is taken from a blank with eight. No cell was tested for whether bonds still join the silica to the hafnia.", "check_against_measurements": "At this dose the method failed its check. With La, Al and Y, mean shifts from the blank were 0.37 V off, where predicting no shift gives 0.29, though the three came out in the measured order. From the stack with no layer, which wasn't the check's zero, they were 0.20 V off. The measured values were interpolated or scaled from other doses, and the other elements and quantities are unchecked at this one. No measured shift was compared for Pm.", "limits": "There is no silicon channel, gate metal or fixed charge, and the layer was put at the interface by hand. The potentials have no explicit long-range electrostatics. PET-MAD's energies favour large dipoles more than r²SCAN's do, so it probably exaggerates differences between layers. The slab's free faces can set its gap. The melt's height is fixed by an assumed volume for each oxide, which the added thickness mostly repeats.", "note": "This is one small glass. Its step scatters from glass to glass by 0.6 to 1.2 V, depending on the layer, so only the mean of many is a prediction. A state's shares are as our DFT code divides it among the atoms, and another division would give other shares.", "caution": "Some of these results are doubtful; see the notes after them.", "zero_of_the_shifts": "The blank only adds HfO₂ to HfO₂, which should shift nothing, yet its vacuum step lies 0.41 ± 0.05 V from that of the stack with no layer, for an unknown cause. So the zero of these shifts is unsure by about that much, and those from the blank were mostly more negative than the measured ones.", "threshold_shift_of_all_cells_V": {"mean": -0.833, "standard_error": 0.078, "cells": 128, "mean_from_the_stack_with_no_layer": -0.423}, "r2SCAN": {"vacuum_step_hafnia_less_silica_eV": -1.75, "slab_gap_eV": 3.836, "highest_filled_state_shares": {"O": 0.95, "Si": 0.0, "Hf": 0.03, "Pm": 0.02}, "lowest_empty_state_shares": {"O": 0.48, "Si": 0.0, "Hf": 0.52, "Pm": 0.01}, "threshold_shift_V": -0.321, "largest_force_left_eV_per_angstrom": 0.108, "dopants": {"Pm": {"effective_coordination_number": 5.36, "oxygen_bond_angstrom": 2.382, "share_of_its_oxygens_on_Si": 0.4, "share_of_its_oxygens_on_Hf": 0.64}}, "Si_O_Si_bridges": 41, "oxygens_on_one_Si": 14, "O_O_bonds": 0}, "structure_from_the_learned_potentials": {"cell_angstrom": [10.5, 10.5, 31.0], "elements": "O O O Si O O Si Si O O O O O O Si O O Si Si O O O Si O O Si Si Si Si O O O Si Si O O O O O O O O O Si O Si O O O O O O Si Si Si O Si O Si O Si O O Si O Si Si O O O O O O O Hf Hf O O O Hf O O O Hf O Hf Hf O O O O Hf O Hf O O Hf O Hf O Hf O O Hf O Hf O O O O O O Hf O O O O Hf Hf Hf O O O O O Hf O Hf O O O Hf Hf Hf O O Hf O Hf O O O O O Pm O Pm O O O O O O O Pm Pm O Pm Pm Pm O O O O Pm Pm Pm O Pm O Pm O O O", "tags": "010101000100110001111001111100000010100001110011001100111000000011110011212111122111122221111111211112222122122221112211222111121211211221221121111111111111111111111111111111", "positions_angstrom": [[1.491, 1.993, 8.802], [3.934, 0.277, 12.176], [9.067, 2.102, 5.297], [2.756, 6.565, 11.945], [9.126, 8.83, 7.454], [0.715, 0.322, 15.881], [10.117, 4.784, 8.178], [3.852, 3.66, 6.466], [1.049, 8.034, 7.521], [4.168, 6.305, 11.132], [8.272, 7.332, 5.454], [5.706, 0.946, 8.024], [7.571, 1.958, 9.875], [0.45, 9.935, 9.221], [5.2, 6.271, 7.08], [8.322, 10.027, 5.259], [3.523, 3.583, 8.026], [4.377, 1.726, 11.696], [2.221, 3.68, 11.922], [9.8, 6.4, 12.035], [7.082, 9.945, 9.612], [2.605, 4.09, 5.553], [10.39, 8.672, 8.457], [4.69, 8.765, 10.318], [6.677, 8.907, 12.139], [7.399, 2.562, 11.378], [6.36, 8.915, 10.592], [10.231, 2.144, 13.055], [1.323, 4.971, 5.928], [8.034, 4.657, 5.65], [4.728, 7.453, 6.074], [4.507, 6.543, 8.528], [7.152, 0.854, 8.775], [3.943, 8.838, 6.37], [2.986, 7.588, 13.127], [4.949, 4.838, 6.376], [10.224, 5.049, 9.783], [9.481, 3.463, 7.474], [6.614, 1.457, 5.578], [8.233, 0.871, 7.556], [0.058, 4.29, 5.188], [6.466, 0.882, 15.195], [2.261, 5.136, 12.714], [4.852, 7.152, 9.93], [1.112, 4.947, 7.556], [1.286, 8.006, 5.908], [8.687, 2.218, 12.411], [3.843, 1.93, 10.123], [4.82, 10.1, 5.943], [6.773, 6.34, 7.341], [10.254, 2.857, 14.514], [9.912, 7.636, 9.65], [9.26, 3.594, 5.857], [5.319, 1.043, 6.433], [2.709, 2.901, 9.226], [2.403, 4.037, 10.371], [7.383, 10.092, 15.578], [9.29, 6.03, 7.539], [9.034, 8.709, 5.83], [0.013, 8.662, 5.18], [8.076, 6.075, 6.457], [2.578, 8.879, 5.52], [1.52, 6.485, 5.431], [8.101, 0.973, 5.933], [9.099, 7.161, 16.055], [10.419, 10.198, 14.592], [0.009, 6.478, 10.581], [0.467, 8.688, 14.514], [3.565, 8.89, 7.949], [4.25, 2.17, 6.037], [6.504, 7.281, 10.121], [8.843, 10.393, 14.92], [6.828, 5.412, 25.113], [5.767, 6.431, 13.966], [4.116, 5.65, 25.213], [4.747, 9.027, 21.626], [7.933, 5.028, 17.445], [5.862, 0.277, 21.767], [10.186, 3.37, 21.096], [4.233, 1.747, 25.253], [8.14, 0.298, 25.255], [5.868, 6.65, 16.935], [5.821, 3.787, 21.71], [2.152, 5.56, 17.71], [9.442, 9.842, 20.707], [6.898, 7.34, 24.427], [1.334, 3.606, 23.644], [5.195, 7.362, 25.646], [10.414, 3.53, 25.232], [0.724, 4.142, 17.508], [3.779, 1.943, 20.264], [1.045, 2.339, 16.495], [3.827, 4.554, 17.324], [2.201, 7.835, 19.91], [8.311, 1.333, 22.88], [0.166, 0.584, 13.233], [9.491, 9.12, 25.048], [2.36, 4.318, 22.011], [2.212, 0.743, 19.772], [6.257, 2.96, 18.593], [9.794, 1.245, 21.343], [7.957, 8.098, 25.82], [8.243, 6.223, 23.282], [9.106, 5.149, 24.807], [5.624, 1.996, 23.82], [5.791, 1.695, 20.217], [2.647, 2.156, 24.171], [4.827, 5.437, 23.398], [1.356, 0.403, 21.625], [2.262, 5.062, 24.65], [2.911, 0.039, 25.412], [8.416, 9.053, 23.338], [6.318, 3.918, 23.665], [8.049, 1.577, 20.124], [3.301, 9.522, 23.103], [0.706, 7.069, 18.124], [10.19, 6.809, 25.293], [4.106, 8.976, 24.882], [9.275, 6.555, 17.995], [7.149, 6.665, 15.438], [4.564, 3.697, 25.728], [5.424, 0.057, 25.373], [7.951, 3.337, 24.711], [1.333, 9.458, 18.887], [2.191, 5.59, 19.815], [0.603, 5.148, 21.062], [2.371, 1.38, 17.739], [9.318, 1.842, 24.59], [8.283, 5.333, 14.324], [0.139, 0.392, 25.2], [4.068, 9.776, 15.933], [4.184, 5.153, 21.273], [6.76, 0.157, 23.747], [5.776, 4.767, 17.872], [5.205, 5.483, 19.621], [2.81, 7.39, 25.108], [1.62, 0.26, 23.679], [6.287, 8.197, 20.664], [1.226, 6.867, 23.901], [5.731, 8.811, 23.48], [0.273, 1.887, 23.173], [0.056, 5.188, 23.19], [0.768, 8.836, 24.016], [3.444, 9.495, 20.187], [9.438, 10.281, 18.414], [3.284, 7.477, 18.249], [5.772, 8.567, 18.41], [0.844, 2.888, 12.136], [3.572, 2.949, 12.503], [0.922, 7.139, 21.696], [5.986, 1.92, 11.94], [7.23, 4.136, 11.341], [5.826, 3.791, 15.856], [8.328, 8.013, 18.805], [4.779, 9.093, 13.668], [3.925, 4.765, 14.868], [9.528, 5.71, 19.887], [8.932, 3.334, 18.984], [2.114, 8.85, 16.598], [7.965, 2.962, 15.342], [6.856, 8.661, 14.977], [5.422, 0.371, 18.768], [3.738, 7.146, 21.398], [0.261, 1.458, 19.458], [7.374, 6.136, 12.179], [4.594, 1.516, 16.819], [0.084, 6.388, 14.372], [1.598, 6.863, 10.845], [8.59, 7.834, 21.247], [9.355, 2.124, 17.028], [2.591, 10.277, 9.414], [2.641, 2.879, 15.442], [2.103, 6.242, 15.771], [7.454, 9.92, 17.168]]}, "structure_after_r2SCAN": {"cell_angstrom": [10.5, 10.5, 31.0], "elements": "O O O Si O O Si Si O O O O O O Si O O Si Si O O O Si O O Si Si Si Si O O O Si Si O O O O O O O O O Si O Si O O O O O O Si Si Si O Si O Si O Si O O Si O Si Si O O O O O O O Hf Hf O O O Hf O O O Hf O Hf Hf O O O O Hf O Hf O O Hf O Hf O Hf O O Hf O Hf O O O O O O Hf O O O O Hf Hf Hf O O O O O Hf O Hf O O O Hf Hf Hf O O Hf O Hf O O O O O Pm O Pm O O O O O O O Pm Pm O Pm Pm Pm O O O O Pm Pm Pm O Pm O Pm O O O", "tags": "010101000100110001111001111100000010100001110011001100111000000011110011212111122111122221111111211112222122122221112211222111121211211221221121111111111111111111111111111111", "positions_angstrom": [[1.491, 1.993, 8.802], [3.764, 0.315, 12.102], [9.067, 2.102, 5.297], [2.57, 6.654, 11.879], [9.126, 8.83, 7.454], [0.11, 0.469, 15.857], [10.117, 4.784, 8.178], [3.852, 3.66, 6.466], [1.049, 8.034, 7.521], [3.973, 6.47, 11.053], [8.272, 7.332, 5.454], [5.706, 0.946, 8.024], [7.471, 2.038, 9.829], [0.505, 9.891, 9.253], [5.2, 6.271, 7.08], [8.322, 10.027, 5.259], [3.523, 3.583, 8.026], [4.234, 1.769, 11.669], [2.071, 3.744, 11.876], [9.485, 6.469, 11.966], [7.082, 9.985, 9.666], [2.605, 4.09, 5.553], [10.39, 8.672, 8.457], [4.608, 8.906, 10.275], [6.493, 8.957, 12.186], [7.183, 2.696, 11.286], [6.273, 9.0, 10.628], [9.971, 2.36, 12.992], [1.323, 4.971, 5.928], [8.034, 4.657, 5.65], [4.728, 7.453, 6.074], [4.507, 6.543, 8.528], [7.152, 0.854, 8.775], [3.943, 8.838, 6.37], [2.731, 7.714, 13.035], [4.949, 4.838, 6.376], [10.13, 5.051, 9.782], [9.481, 3.463, 7.474], [6.614, 1.457, 5.578], [8.233, 0.871, 7.556], [0.058, 4.29, 5.188], [6.127, 1.184, 15.005], [2.171, 5.207, 12.646], [4.736, 7.288, 9.88], [1.112, 4.947, 7.556], [1.286, 8.006, 5.908], [8.45, 2.463, 12.347], [3.784, 1.959, 10.086], [4.82, 10.1, 5.943], [6.773, 6.34, 7.341], [9.906, 3.07, 14.447], [9.773, 7.667, 9.602], [9.26, 3.594, 5.857], [5.319, 1.043, 6.433], [2.679, 2.935, 9.213], [2.313, 4.07, 10.327], [6.98, 10.345, 15.36], [9.29, 6.03, 7.539], [9.034, 8.709, 5.83], [0.013, 8.662, 5.18], [8.076, 6.075, 6.457], [2.578, 8.879, 5.52], [1.52, 6.485, 5.431], [8.101, 0.973, 5.933], [8.67, 7.468, 15.804], [9.995, 10.365, 14.459], [-0.207, 6.504, 10.556], [0.162, 8.897, 14.389], [3.565, 8.89, 7.949], [4.25, 2.17, 6.037], [6.388, 7.377, 10.138], [8.391, 10.449, 14.56], [6.281, 5.694, 24.764], [5.425, 6.584, 13.794], [3.569, 5.931, 24.864], [4.229, 9.303, 21.276], [7.509, 5.295, 17.08], [5.321, 0.576, 21.408], [9.648, 3.651, 20.725], [3.685, 2.028, 24.903], [7.593, 0.579, 24.906], [5.5, 6.965, 16.822], [5.262, 4.034, 21.382], [1.678, 5.82, 17.454], [8.993, 10.105, 20.407], [6.35, 7.621, 24.077], [0.786, 3.887, 23.294], [4.647, 7.644, 25.296], [9.866, 3.811, 24.883], [0.293, 4.345, 17.319], [3.307, 2.283, 19.906], [0.579, 2.577, 16.307], [3.377, 4.862, 17.064], [1.697, 8.127, 19.59], [7.777, 1.611, 22.531], [-0.107, 0.8, 13.18], [8.943, 9.401, 24.699], [1.793, 4.596, 21.682], [1.771, 1.046, 19.435], [5.975, 3.365, 18.443], [9.292, 1.526, 20.999], [7.409, 8.379, 25.47], [7.696, 6.504, 22.932], [8.559, 5.43, 24.457], [5.076, 2.277, 23.47], [5.315, 1.987, 19.857], [2.099, 2.437, 23.821], [4.279, 5.718, 23.049], [0.874, 0.716, 21.279], [1.714, 5.343, 24.3], [2.363, 0.32, 25.063], [7.868, 9.334, 22.988], [5.771, 4.199, 23.315], [7.605, 1.792, 19.763], [2.768, 9.809, 22.752], [0.21, 7.303, 17.882], [9.642, 7.09, 24.943], [3.558, 9.258, 24.533], [8.788, 6.847, 17.759], [6.743, 6.858, 15.291], [4.016, 3.978, 25.378], [4.877, 0.338, 25.023], [7.404, 3.618, 24.362], [0.825, 9.725, 18.54], [1.707, 5.864, 19.543], [0.047, 5.433, 20.728], [1.986, 1.542, 17.409], [8.77, 2.123, 24.24], [7.939, 5.506, 14.189], [-0.409, 0.673, 24.85], [3.589, 10.037, 15.572], [3.614, 5.421, 20.958], [6.213, 0.438, 23.397], [5.31, 5.047, 17.64], [4.654, 5.748, 19.345], [2.262, 7.671, 24.759], [1.072, 0.541, 23.33], [5.819, 8.54, 20.312], [0.678, 7.148, 23.552], [5.183, 9.092, 23.13], [-0.272, 2.173, 22.826], [-0.504, 5.461, 22.831], [0.22, 9.117, 23.666], [2.953, 9.798, 19.833], [9.048, 10.589, 18.152], [2.755, 7.749, 17.925], [5.498, 8.96, 18.093], [0.637, 3.069, 12.107], [3.384, 2.959, 12.471], [0.357, 7.426, 21.346], [5.833, 1.967, 11.888], [6.888, 4.25, 11.21], [5.369, 4.011, 15.65], [7.876, 8.341, 18.537], [4.458, 9.135, 13.522], [3.474, 4.974, 14.751], [8.915, 5.989, 19.624], [8.429, 3.593, 18.681], [1.68, 9.142, 16.371], [7.538, 3.247, 15.175], [6.315, 8.896, 14.952], [4.935, 0.73, 18.334], [3.217, 7.444, 21.088], [-0.181, 1.771, 19.094], [7.086, 6.182, 12.126], [4.078, 1.689, 16.353], [-0.341, 6.674, 14.243], [1.369, 6.87, 10.836], [8.073, 8.164, 20.919], [8.839, 2.388, 16.797], [2.594, 10.376, 9.341], [2.212, 3.1, 15.242], [1.597, 6.422, 15.502], [7.13, 10.242, 16.949]]}, "notes_on_the_results": {"known_limit": "Where our DFT code holds a lanthanide's 4f shell in the core, it uses pslibrary's PAW files with an added f projector. That projector was set by agreement with VASP, so a repeat in VASP isn't wholly independent. "}, "run_times": ["melt and quench of 2 cells with the learned potential PET-MAD, 64 runs (174 atoms): 4,081 to 6,000 s each on 4 vCPUs (AMD EPYC).", "r²SCAN relaxation in our DFT code, 128 runs (174 atoms): 169 to 997 s each on 16 vCPUs (AMD EPYC, Intel Xeon).", "HSE06 single point in our DFT code, 4 runs (174 atoms): 548 to 1,548 s each on 16 vCPUs (AMD EPYC, Intel Xeon)."]}